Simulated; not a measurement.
{"material": "amorphous SiO₂/largely crystalline HfO₂ with an oxide layer of Pa", "family": "dipole layers between amorphous silica and largely crystalline hafnia", "design": {"dopant": "Pa", "codopant": null, "share": 50}, "added_cations_1e14_per_cm2": {"Pa": 7.26}, "method": "Learned potentials made this structure. NEP89 quenched the two films, and PET-MAD relaxed them, and then, with every mass set to 25 u, melted the middle of the stack at 5000 K, held it at 3200 K for 4.5 ps, cooled it to 1400 K in 9 ps and then to 100 K, and relaxed it. r²SCAN at 500 eV (PAW, Γ point, dipole correction) then relaxed it for up to 12 steps, towards 0.12 eV/Å. Atoms tagged 0 stayed where the potentials put them, and those tagged 2 moved as one body. The undoped stacks' and crystalline oxides' values were calculated beforehand in the DFT code, with the same PAW files. A threshold shift is the vacuum step of a blank, which is the same stack with a layer of HfO₂, less this stack's.", "check_against_measurements": "This method missed its check: for six elements, differences between mean shifts were 0.32 V off, where 0.25 was allowed and predicting no change gives 0.44. That supports a large change's direction, and not its size. The other quantities are unchecked. No measured shift was compared for Pa.", "limits": "There is no silicon channel, gate metal or fixed charge, and the layer was put at the interface by hand. The potentials have no explicit long-range electrostatics. PET-MAD's energies favour large dipoles more than r²SCAN's do, so it probably exaggerates differences between layers. The slab's free faces can set its gap. The melt's height is fixed by an assumed volume for each oxide, which the added thickness mostly repeats.", "note": "This is one small glass. Its step scatters from glass to glass by 0.6 to 1.2 V, depending on the layer, so only the mean of many is a prediction. A state's shares are as the DFT code divides it among the atoms, and another division would give other shares.", "zero_of_the_shifts": "The blank only adds HfO₂ to HfO₂, which should shift nothing, yet its vacuum step lies 0.26 ± 0.05 V from that of the stack with no layer, for an unknown cause. So the zero of these shifts is unsure by about that much, and those from the blank were mostly more negative than the measured ones.", "threshold_shift_of_all_cells_V": {"mean": -0.263, "standard_error": 0.056, "cells": 127, "mean_from_the_stack_with_no_layer": 0.001}, "r2SCAN": {"vacuum_step_hafnia_less_silica_eV": -0.654, "slab_gap_eV": 2.449, "highest_filled_state_shares": {"O": 0.94, "Si": 0.0, "Hf": 0.06, "Pa": 0.0}, "lowest_empty_state_shares": {"O": 0.12, "Si": 0.0, "Hf": 0.01, "Pa": 0.87}, "threshold_shift_V": -0.641, "largest_force_left_eV_per_angstrom": 0.117, "dopants": {"Pa": {"effective_coordination_number": 5.57, "oxygen_bond_angstrom": 2.195, "share_of_its_oxygens_on_Si": 0.21, "share_of_its_oxygens_on_Hf": 0.68}}, "Si_O_Si_bridges": 41, "oxygens_on_one_Si": 14, "O_O_bonds": 0}, "structure_from_the_learned_potentials": {"cell_angstrom": [10.5, 10.5, 30.0], "elements": "O O Si O O O O Si O O O Si O O O Si O Si Si O O O O O O O Si O Si Si O O O Si O O Si O Si O Si O O O O Si O O Si O Si O O O O Si O O Si O O Si Si O O Si Si O Si Si O O O O Hf O O O O O O O O O Hf Hf O Hf Hf O O Hf O Hf O O O Hf O Hf Hf O O O O O O Hf Hf O O O Hf Hf O O Hf O Hf O O Hf O O O Hf O O O O Hf Hf O Hf O O O Hf O O O O Hf Hf Pa O O O O O O Pa Pa O O Pa Pa O O O Pa Pa O O O O Pa O O O O O", "tags": "1000100110000110010010110010011010101111100110011111001110000100111100112212111222122212111221121121212122212211121212112222122111122211211121211111111111111111111111111111", "positions_angstrom": [[6.299, 9.024, 9.99], [10.329, 9.98, 5.557], [3.38, 1.358, 6.26], [6.757, 5.049, 8.454], [0.715, 9.682, 10.107], [6.169, 8.656, 5.757], [4.841, 9.188, 7.939], [3.935, 6.506, 11.403], [6.706, 4.372, 12.766], [3.032, 5.545, 5.332], [8.821, 7.913, 5.633], [7.364, 7.682, 6.3], [7.902, 3.769, 6.485], [7.689, 7.419, 13.122], [2.97, 2.273, 10.543], [0.332, 0.782, 6.376], [10.494, 8.426, 7.666], [5.042, 2.099, 8.645], [10.331, 9.633, 8.755], [9.469, 2.91, 8.481], [9.998, 6.36, 12.406], [4.723, 3.605, 9.081], [7.542, 3.359, 10.456], [5.254, 1.217, 9.97], [10.488, 4.592, 6.777], [1.016, 7.548, 5.366], [9.758, 5.043, 13.368], [3.54, 8.05, 5.994], [9.413, 3.357, 6.921], [3.174, 3.808, 9.89], [9.95, 0.858, 11.917], [0.295, 0.471, 7.979], [9.242, 3.921, 12.338], [10.304, 8.426, 6.035], [3.567, 4.897, 11.075], [1.853, 0.997, 5.94], [0.288, 10.023, 11.633], [8.282, 7.372, 10.473], [3.9, 0.892, 10.816], [7.68, 1.89, 12.672], [8.994, 1.119, 13.238], [9.912, 2.078, 6.053], [6.963, 6.157, 5.997], [6.615, 2.307, 8.155], [1.686, 4.474, 9.349], [3.625, 4.202, 6.098], [1.872, 6.428, 7.498], [2.536, 7.153, 11.939], [7.681, 8.449, 9.386], [4.353, 7.346, 10.056], [7.607, 3.446, 8.883], [1.539, 9.916, 12.655], [3.558, 1.579, 7.867], [3.666, 2.724, 5.409], [4.889, 3.664, 18.908], [4.734, 8.868, 9.548], [0.142, 5.771, 16.706], [4.324, 0.111, 5.793], [2.386, 6.914, 6.014], [5.187, 4.408, 6.466], [7.48, 7.823, 7.9], [8.844, 7.476, 11.995], [4.714, 9.126, 6.338], [2.556, 3.998, 7.322], [9.864, 8.74, 12.068], [1.051, 6.681, 17.649], [7.738, 3.378, 12.062], [4.107, 0.633, 12.376], [6.7, 4.818, 6.843], [1.29, 4.928, 7.734], [8.074, 4.734, 18.638], [8.776, 9.642, 9.232], [6.362, 5.817, 24.604], [1.112, 8.571, 22.843], [0.772, 2.902, 15.323], [1.104, 5.843, 22.652], [1.913, 2.384, 13.619], [4.607, 2.207, 16.42], [8.182, 9.958, 18.798], [4.616, 8.573, 22.831], [4.614, 0.598, 22.646], [6.362, 0.567, 24.599], [9.051, 2.004, 19.631], [2.86, 5.818, 24.597], [9.865, 9.691, 23.14], [8.11, 1.854, 24.236], [6.457, 9.657, 20.97], [8.111, 7.103, 24.233], [5.24, 4.112, 16.9], [7.059, 1.99, 17.667], [8.198, 7.196, 17.151], [4.612, 1.856, 24.23], [4.611, 3.322, 22.841], [4.492, 2.563, 20.588], [6.274, 4.532, 21.015], [9.862, 8.256, 24.668], [4.77, 0.671, 19.358], [7.992, 0.465, 20.597], [6.36, 8.258, 24.655], [7.687, 7.934, 18.956], [4.612, 7.108, 24.225], [4.973, 5.962, 17.8], [6.36, 3.008, 24.664], [2.242, 9.136, 15.202], [1.108, 3.319, 22.84], [9.859, 5.814, 24.604], [8.118, 8.568, 22.843], [1.244, 0.544, 20.49], [9.857, 4.438, 23.133], [9.858, 3.006, 24.661], [9.761, 4.532, 20.998], [9.926, 10.19, 16.337], [4.795, 5.584, 19.966], [2.858, 4.439, 23.133], [9.205, 7.392, 20.138], [2.865, 8.257, 24.654], [6.532, 5.845, 14.054], [9.865, 0.565, 24.612], [7.981, 3.684, 20.271], [2.512, 3.932, 15.752], [2.859, 3.007, 24.66], [2.865, 9.69, 23.129], [8.117, 0.592, 22.655], [4.613, 5.843, 22.648], [2.631, 1.906, 20.591], [1.11, 1.854, 24.232], [2.866, 0.566, 24.597], [6.942, 4.556, 16.03], [6.096, 7.611, 15.289], [9.761, 3.188, 16.755], [8.76, 5.094, 16.798], [6.362, 4.439, 23.135], [8.108, 3.314, 22.84], [1.109, 7.105, 24.232], [4.394, 2.918, 13.836], [9.882, 10.21, 21.061], [8.109, 5.842, 22.651], [0.141, 6.276, 20.711], [1.783, 1.221, 15.977], [2.628, 9.677, 20.937], [1.107, 0.596, 22.651], [6.172, 7.157, 19.967], [6.368, 9.691, 23.13], [1.463, 9.858, 17.044], [5.422, 0.477, 17.242], [0.738, 0.554, 18.543], [2.603, 6.768, 17.144], [8.501, 10.18, 13.808], [9.756, 1.918, 14.405], [0.584, 8.214, 17.746], [5.815, 8.839, 17.988], [4.269, 7.516, 16.304], [8.37, 8.795, 15.369], [6.69, 2.057, 20.706], [4.934, 6.368, 12.674], [1.397, 7.879, 13.602], [3.194, 4.491, 13.874], [4.805, 5.326, 15.205], [3.569, 7.223, 20.054], [10.144, 7.884, 14.8], [8.972, 1.196, 17.489], [4.492, 9.003, 19.902], [1.113, 5.979, 19.12], [3.327, 9.424, 17.776], [2.735, 6.589, 14.563], [3.433, 4.385, 20.956], [3.272, 0.953, 14.305], [4.646, 10.176, 15.359], [8.678, 5.389, 14.544], [7.33, 10.402, 16.202], [0.676, 4.648, 14.01], [3.628, 9.885, 10.188]]}, "structure_after_r2SCAN": {"cell_angstrom": [10.5, 10.5, 30.0], "elements": "O O Si O O O O Si O O O Si O O O Si O Si Si O O O O O O O Si O Si Si O O O Si O O Si O Si O Si O O O O Si O O Si O Si O O O O Si O O Si O O Si Si O O Si Si O Si Si O O O O Hf O O O O O O O O O Hf Hf O Hf Hf O O Hf O Hf O O O Hf O Hf Hf O O O O O O Hf Hf O O O Hf Hf O O Hf O Hf O O Hf O O O Hf O O O O Hf Hf O Hf O O O Hf O O O O Hf Hf Pa O O O O O O Pa Pa O O Pa Pa O O O Pa Pa O O O O Pa O O O O O", "tags": "1000100110000110010010110010011010101111100110011111001110000100111100112212111222122212111221121121212122212211121212112222122111122211211121211111111111111111111111111111", "positions_angstrom": [[6.282, 9.02, 9.994], [10.329, 9.98, 5.557], [3.38, 1.358, 6.26], [6.757, 5.049, 8.454], [0.712, 9.674, 10.099], [6.169, 8.656, 5.757], [4.841, 9.188, 7.939], [3.838, 6.498, 11.336], [6.611, 4.378, 12.665], [3.032, 5.545, 5.332], [8.821, 7.913, 5.633], [7.364, 7.682, 6.3], [7.902, 3.769, 6.485], [7.621, 7.431, 13.05], [2.931, 2.253, 10.474], [0.332, 0.782, 6.376], [10.494, 8.426, 7.666], [5.041, 2.098, 8.64], [10.331, 9.633, 8.755], [9.469, 2.91, 8.481], [9.92, 6.338, 12.33], [4.723, 3.605, 9.081], [7.5, 3.32, 10.407], [5.245, 1.212, 9.962], [10.488, 4.592, 6.777], [1.016, 7.548, 5.366], [9.649, 5.045, 13.304], [3.54, 8.05, 5.994], [9.413, 3.357, 6.921], [3.148, 3.786, 9.839], [9.83, 0.848, 11.837], [0.295, 0.471, 7.979], [9.152, 3.897, 12.3], [10.304, 8.426, 6.035], [3.504, 4.881, 11.022], [1.853, 0.997, 5.94], [0.229, 10.046, 11.599], [8.272, 7.372, 10.421], [3.874, 0.886, 10.779], [7.551, 1.882, 12.618], [8.865, 1.096, 13.158], [9.912, 2.078, 6.053], [6.963, 6.157, 5.997], [6.597, 2.298, 8.115], [1.643, 4.455, 9.329], [3.625, 4.202, 6.098], [1.872, 6.428, 7.498], [2.414, 7.1, 11.863], [7.666, 8.468, 9.369], [4.311, 7.34, 10.012], [7.598, 3.43, 8.848], [1.466, 9.959, 12.636], [3.558, 1.579, 7.867], [3.666, 2.724, 5.409], [4.698, 3.624, 18.727], [4.72, 8.861, 9.538], [-0.023, 5.729, 16.642], [4.324, 0.111, 5.793], [2.386, 6.914, 6.014], [5.187, 4.408, 6.466], [7.48, 7.823, 7.9], [8.796, 7.479, 11.947], [4.714, 9.126, 6.338], [2.556, 3.998, 7.322], [9.846, 8.728, 12.035], [0.919, 6.632, 17.562], [7.645, 3.369, 12.007], [4.048, 0.651, 12.342], [6.7, 4.818, 6.843], [1.29, 4.928, 7.734], [7.825, 4.763, 18.477], [8.767, 9.657, 9.216], [6.147, 5.914, 24.43], [0.897, 8.668, 22.67], [0.644, 2.905, 15.259], [0.889, 5.941, 22.478], [1.824, 2.423, 13.557], [4.394, 2.111, 16.23], [7.921, 10.0, 18.651], [4.401, 8.67, 22.658], [4.4, 0.695, 22.473], [6.148, 0.664, 24.426], [8.804, 2.027, 19.428], [2.645, 5.916, 24.424], [9.65, 9.788, 22.967], [7.895, 1.951, 24.063], [6.241, 9.703, 20.825], [7.896, 7.2, 24.06], [5.06, 4.024, 16.72], [6.878, 2.009, 17.4], [8.053, 7.199, 16.996], [4.397, 1.953, 24.056], [4.396, 3.419, 22.667], [4.292, 2.578, 20.439], [6.075, 4.596, 20.826], [9.647, 8.353, 24.495], [4.619, 0.63, 19.182], [7.765, 0.506, 20.44], [6.145, 8.356, 24.482], [7.452, 7.96, 18.77], [4.397, 7.205, 24.051], [4.833, 5.915, 17.613], [6.145, 3.105, 24.491], [2.12, 9.107, 15.118], [0.893, 3.416, 22.667], [9.644, 5.911, 24.43], [7.903, 8.665, 22.67], [1.032, 0.586, 20.325], [9.642, 4.535, 22.96], [9.644, 3.103, 24.488], [9.533, 4.61, 20.821], [9.74, 10.097, 16.225], [4.597, 5.585, 19.749], [2.644, 4.536, 22.96], [8.993, 7.439, 19.912], [2.65, 8.355, 24.481], [6.397, 5.821, 13.984], [9.65, 0.663, 24.439], [7.776, 3.721, 20.122], [2.428, 3.927, 15.637], [2.644, 3.104, 24.487], [2.65, 9.788, 22.956], [7.902, 0.689, 22.482], [4.398, 5.94, 22.474], [2.44, 1.925, 20.392], [0.895, 1.952, 24.059], [2.651, 0.664, 24.424], [6.774, 4.527, 15.855], [5.983, 7.567, 15.178], [9.582, 3.176, 16.63], [8.581, 5.082, 16.675], [6.147, 4.537, 22.961], [7.893, 3.412, 22.667], [0.894, 7.202, 24.059], [4.268, 2.976, 13.728], [9.667, 10.267, 20.89], [7.894, 5.94, 22.478], [-0.079, 6.346, 20.56], [1.606, 1.205, 15.859], [2.414, 9.721, 20.763], [0.892, 0.693, 22.478], [5.937, 7.215, 19.832], [6.154, 9.788, 22.956], [1.289, 9.837, 16.919], [5.304, 0.444, 17.121], [0.491, 0.561, 18.374], [2.454, 6.675, 17.024], [8.358, 10.155, 13.688], [9.63, 1.878, 14.336], [0.49, 8.176, 17.677], [5.586, 8.785, 17.833], [4.109, 7.484, 16.193], [8.197, 8.723, 15.202], [6.474, 2.106, 20.551], [4.817, 6.347, 12.614], [1.298, 7.914, 13.537], [3.031, 4.521, 13.751], [4.625, 5.319, 15.089], [3.362, 7.225, 19.858], [10.035, 7.875, 14.677], [8.815, 1.175, 17.331], [4.304, 8.984, 19.816], [0.953, 5.939, 19.036], [3.161, 9.403, 17.652], [2.668, 6.664, 14.454], [3.255, 4.415, 20.751], [3.213, 1.032, 14.253], [4.518, 10.17, 15.27], [8.552, 5.406, 14.454], [7.212, 10.303, 16.136], [0.559, 4.658, 13.962], [3.609, 9.877, 10.161]]}, "run_times": ["melt and quench of 2 cells with the learned potential PET-MAD, 64 runs (172 atoms): 2,159 to 5,336 s each on 4 vCPUs (AMD EPYC, Intel Xeon).", "r²SCAN relaxation, 128 runs (172 atoms): 265 to 5,356 s each on 16 vCPUs (AMD EPYC, Intel Xeon).", "HSE06 single point, 4 runs (172 atoms): 489 to 1,378 s each on 16 vCPUs (AMD EPYC, Intel Xeon)."]}